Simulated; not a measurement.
{"formula": "HfTiAs", "space_group": "Pnma", "property": "altermagnetism and spin splitting", "method": {"name": "r²SCAN", "program": "dft", "known_error": "Its classing of a given order agreed with a second analysis for all 137 antiferromagnets in our tests, so it is as sure as the calculated order and structure."}, "notes": ["In the calculated order, spins are opposed in half of the Ti–Ti pairs at 2.74 Å and in all at 3.62 Å. The real crystal's pattern can be another.", "The values leave out spin–orbit coupling."], "caution": "The crystal's structure or ground state is in some doubt; see the notes after the results.", "values": {"is_altermagnet": false, "largest_spin_moment_within_a_sphere_μB": 0.26}, "structure": {"cell": {"a": 6.87, "b": 3.617, "c": 8.358}, "sites": [["Hf", "4c", 0.0432, 0.25, 0.165], ["Ti", "4c", 0.1324, 0.25, 0.5584], ["As", "4c", 0.2572, 0.25, 0.8579]], "relaxed_in": "r²SCAN", "starting_structure": "a calculated one from the Open Quantum Materials Database"}, "ground_state": {"method": "r²SCAN", "program": "dft", "energy_above_hull_meV_per_atom": 0, "magnetic_order": "antiferromagnetic", "kind_of_order_is_decided_in_this_method": false}, "notes_on_the_results": {"notes": ["It isn't an altermagnet, since a translation takes one spin's atoms to the other's, which makes the two spins' bands the same at every k-point. None of the orders that were searched is one.", "The remaining notes are on the crystal's structure and ground state.", "The magnetic order is undecided, since the lowest states are too close to rank with confidence. DFT often gives a metal weak moments that the real one lacks, so this one's may not be real."]}}